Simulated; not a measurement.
{"formula": "V12MoSi3", "space_group": "Pmmm", "property": "relaxed structure and formation energy", "method": {"name": "r²SCAN", "program": "dft", "known_error": "On alloys and other crystals with few anions or none in our tests, it missed measured formation enthalpies by 0.05 eV per atom and volumes by 1.5% on average. Its competing phases and elements may have used any of our builds. Put on one zero, their energies agreed within 0.13 meV per atom in nine of ten, but about one magnetic run in fifty ended in another state."}, "notes": ["A learned potential took the relaxation's first steps, and DFT finished it. No distortion of lower symmetry was looked for, except any that an order of spins or orbitals brings, so the crystal may be unstable against one.", "The hull is built from a list of measured and predicted phases of these elements, in the same method. Most of those were relaxed by a learned potential and then loosely by DFT, which in a few left the potential's cell as it was.", "In our tests the cohesive energies of 22 transition metals missed by 0.4 eV per atom on average, and a compound carries its elements' errors in proportion.", "The states at the Fermi level are averaged over about 0.1 eV.", "A label such as V1 counts that element's sites, in the structure's order.", "The formation energy is relative to bcc V, bcc Mo and diamond Si.", "Our list of phases has no other structure of this formula, so none was compared."], "structure": {"cell": {"a": 4.68, "b": 4.741, "c": 9.423}, "sites": [["V", "2i", 0.2491, 0, 0], ["V", "2j", 0.2561, 0, 0.5], ["V", "2r", 0, 0.5, 0.1272], ["V", "2r", 0, 0.5, 0.3735], ["V", "4v", 0.5, 0.2513, 0.2549], ["Mo", "1f", 0.5, 0.5, 0], ["Si", "1h", 0.5, 0.5, 0.5], ["Si", "2q", 0, 0, 0.2524]], "relaxed_in": "r²SCAN", "before_relaxation": {"source": "a calculated one, made by putting other elements into a structure from the Materials Project or the Crystallography Open Database and relaxing it with the learned potential PET-OMat", "space_group": "Pmmm", "cell": {"a": 4.734, "b": 4.74, "c": 9.481}, "sites": [["V", "2i", 0.2474, 0, 0], ["V", "2j", 0.2511, 0, 0.5], ["V", "2r", 0, 0.5, 0.1259], ["V", "2r", 0, 0.5, 0.3739], ["V", "4v", 0.5, 0.2504, 0.2538], ["Mo", "1f", 0.5, 0.5, 0], ["Si", "1h", 0.5, 0.5, 0.5], ["Si", "2q", 0, 0, 0.252]]}}, "values": {"formation_energy_eV_per_atom": -0.381, "energy_above_hull_meV_per_atom": 25, "cohesive_energy_eV_per_atom": 5.11, "band_gap_eV": 0.0, "states_at_fermi_level_per_eV_per_atom": 0.89, "unenhanced_sommerfeld_coefficient_mJ_per_K2_per_mol_of_atoms": 2.09, "density_g_per_cm3": 6.29, "volume_Å3_per_atom": 13.07, "magnetic_order": "none", "dimensions_of_bonding": 3, "is_polar": false, "nearest_neighbours_Å": {"V–V": 2.28, "V–Si": 2.59, "V–Mo": 2.63}, "neighbours": {"V1 and V3": "10 V (2 at 2.32 to 2.40 and 8 at 2.88 to 2.93 Å), 2 Mo at 2.63 to 2.65 Å and 2 Si at 2.65 Å", "V2 and V4": "10 V (2 at 2.28 to 2.40 and 8 at 2.84 to 2.91 Å) and 4 Si at 2.62 to 2.63 Å", "V5": "10 V (2 at 2.36 to 2.38 and 8 at 2.84 to 2.93 Å), 3 Si (1 at 2.59 and 2 at 2.63 Å) and 1 Mo at 2.68 Å", "Mo": "12 V (4 at 2.63, 4 at 2.65 and 4 at 2.68 Å) [icosahedron]", "Si1 and Si2": "12 V at 2.59 to 2.65 Å [icosahedron]"}, "lowest_mixture_of_other_formulas": [{"formula": "V3Si", "space_group": "Pm-3n", "share_of_atoms": 0.469, "formation_energy_eV_per_atom": -0.509, "structure_is_from": "the Materials Project"}, {"formula": "V13Si3", "space_group": "Fm-3", "share_of_atoms": 0.375, "formation_energy_eV_per_atom": -0.395, "structure_is_from": "our own calculations"}, {"formula": "V3Mo2", "space_group": "R-3m", "share_of_atoms": 0.156, "formation_energy_eV_per_atom": -0.121, "structure_is_by_analogy": true}], "energy_above_that_mixture_meV_per_atom": 25}, "notes_on_the_results": {"notes": ["No lower state came from starting with parallel or opposed spins."]}, "run_times": {"relaxation_and_ground_state": ["The learned potential PET-OMat, first guess at the structure, which DFT may not use (16 atoms): 7 s on 4 vCPUs (Intel Xeon).", "r²SCAN single point, 2 runs (16 atoms): 16 s (168 k-points, light settings) and 20 s (48 k-points, spin-polarised) on 4 vCPUs (AMD EPYC).", "r²SCAN single point, 21 runs (16 atoms): from 9 s to 39 s (both of those: 168 k-points, spin-polarised, light settings) on 16 vCPUs (AMD EPYC), summing to 4.8 min.", "r²SCAN relaxation (16 atoms, 180 k-points, 6 steps): 15 s on 16 vCPUs (AMD EPYC).", "r²SCAN single point with band energies (16 atoms, 216 k-points, bands at 203 k-points): 22 s on 16 vCPUs (AMD EPYC).", "Together these used 89 vCPU-minutes."]}}